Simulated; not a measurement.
{"formula": "Al2GeO4F2", "space_group": "Pnma", "property": "point defect", "of": {"defect": "Si on Al's site"}, "method": {"name": "HSE06 supercell at one k-point, with the atoms held where r²SCAN left them after a search in PBEsol, and corrected for its size", "program": "VASP 6.6.1, with our DFT code for the band gap and the permittivities, and pydefect 0.10.1 for the correction"}, "notes": ["Charges from +1 to −1 were calculated, in a supercell of 72 atoms whose images lie 9.5 Å apart. There, at one mean-value k-point, away from Γ, VASP relaxed eleven defect structures with PBEsol, and then, with r²SCAN, the best at each charge that the defect held. A relaxation stops, often at its first step in the second functional, once it is predicted to gain under 4 meV more in the first or 8 meV in the second, and that gain is counted. One that runs out of steps may have up to 50 meV left. The size correction (after Kumagai and Oba) uses a static permittivity of 6.6 to 7.0 by axis.", "Only the nearest neighbours are listed, so longer bonds may be left out.", "The remaining notes are on the crystal's structure and ground state.", "The gap in r²SCAN is typically 20 to 30% too narrow, by our tests."], "caution": "Some of these results are doubtful; see the notes after them.", "values": {"host_band_gap_eV": 6.47, "stable_charges": null, "transition_levels": [{"charges": "+1/-1", "above_valence_band_eV": null, "below_conduction_band_eV": null}]}, "structure": {"cell": {"a": 8.988, "b": 8.529, "c": 4.758}, "sites": [["Al", "8d", 0.131, 0.082, 0.093], ["Ge", "4c", 0.4399, 0.25, 0.9003], ["O", "4c", 0.0345, 0.25, 0.2786], ["O", "4c", 0.2462, 0.25, 0.9563], ["O", "8d", 0.0088, 0.5838, 0.2063], ["F", "8d", 0.249, 0.5534, 0.8959]], "relaxed_in": "r²SCAN", "starting_structure": "a measured one from the Crystallography Open Database"}, "ground_state": {"method": "r²SCAN", "program": "our DFT code", "energy_above_hull_meV_per_atom": 0, "magnetic_order": "none"}, "notes_on_the_results": {"notes": ["VASP then ran HSE06 on three of the defect's structures and on the perfect cell, with the atoms held. Those are the states that were stable in r²SCAN or might become so, and the hybrid hasn't tested any other charge. The valence-band top is the perfect cell's highest level, moved by r²SCAN's step from its k-point to the true top, and the gap of 6.5 eV is HSE06's by our DFT code.", "As the Fermi level rises through the gap, the defect's charge seems to go from +1 to −1. (+1/−1) isn't settled: at a charge of 0, the study in r²SCAN, with self-interaction taken out, traps its electron, and the hybrid binds it less than that study does, and by under 0.6 eV if at all, on a structure from that study. Whatever that state's energy, the charges +1 and −1 cross 5.69 eV above the valence-band top and 0.77 eV below the conduction-band bottom, so the donor level is at least that deep. The charge of −1 may not be stable at all, since the state at a charge of 0 may lie lower.", "Counting from the valence-band top, the study from r²SCAN's energies, in the same gap, has (+1/0) at 5.13 eV; (0/−1) unsettled at 6.27 eV. That study's energy at a charge of 0 isn't plain r²SCAN's, whose self-interaction tends to spread a carrier. The trapped electron's energy is taken from its orbital, as calculated in the same structure without that carrier. Not all of that study's levels are settled.", "At a charge of +1, it has 2 F at 1.75 Å and 4 O at 1.78 Å, where Al had 2 F at 1.82 Å and 4 O at 1.87 to 1.90 Å. At a charge of −1, it has 4 O at 1.69 to 1.80 Å and 2 F at 1.75 to 1.78 Å, where Al had 2 F at 1.82 Å and 4 O at 1.87 to 1.90 Å, and one O atom has moved 1.0 Å off its site.", "With self-interaction taken out, the study in r²SCAN traps an electron 1.34 eV from the conduction-band bottom, at a charge of 0. Methods can differ by half an eV or more on such a carrier, even on one structure.", "At a charge of −1 the extra electrons spread widely from each of the search's usual starting structures that settled in PBEsol, whose conduction band lies too low. So four distorted starting structures were relaxed again at a k-point where that band lies 0.81 eV higher. The lowest structure that kept those electrons localised was relaxed in r²SCAN at the usual k-point, and kept them there too.", "These further numbers aren't settled. A state at a charge of 0 isn't counted, since a carrier is bound less than in r²SCAN with its self-interaction taken out. If it is counted, then by HSE06's own states, at +1, 0 and −1, the metastable (+1/0) lies 0.44 eV below the conduction-band bottom.", "HSE06 often makes so wide a gap too narrow, by a few tenths of an eV or, in the widest, by over 2 eV, so levels may lie further from one edge or both than is given, and one just inside the true gap may be missed."], "on_the_method": {"known_error": "Twenty donors' levels were 0.13 eV from measured ones on average, but the eight deeper than 0.1 eV were 0.3 off and the worst 1.2."}}, "run_times": {"this_property": ["Our DFT code, r²SCAN single point (36 atoms, 24 k-points): 13 s on 4 vCPUs (AMD EPYC).", "Our DFT code, HSE06 single point (36 atoms, 16 k-points): 64 s on 16 vCPUs (AMD EPYC).", "Our DFT code, r²SCAN single point with band energies (36 atoms, 54 k-points, bands at 4 k-points): 11 s on 16 vCPUs (AMD EPYC).", "Our DFT code, r²SCAN DFPT Γ-point phonons, permittivity and Born charges with their ground state (36 atoms, 24 k-points, further k-points of its own for the field's response): 81 s on 16 vCPUs (AMD EPYC).", "pydefect, finite-size charge corrections, 20 runs: 2 to 4 s each on 4 vCPUs (AMD EPYC), summing to 45 s.", "Its runs, timed or not, include those on the perfect crystal, and the semilocal search for the defect's structures."]}}